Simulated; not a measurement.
{"formula": "BaLaCuTe2Se", "space_group": "Cmcm", "property": "refractive index and optical absorption", "method": {"name": "r²SCAN+rVV10 by independent particles, moved to HSE06's gap, without excitons, local fields, phonons or spin–orbit coupling", "program": "dft", "known_error": "In our tests on 54 crystals with direct gaps over 1.2 eV, it missed the refractive index measured below the gap by 3% on average, while Abbe numbers were about a quarter too high, and absorption near the edge was often only half the measured."}, "notes": ["If p, d or f levels of Te form a band edge, spin–orbit coupling mixes them, which can brighten a weak or forbidden transition, though not one that parity forbids, and can shrink the spread between polarisations. r²SCAN+rVV10 misplaces the f levels of La, so the transitions from or to them are unreliable.", "The onsets share the error of HSE06's gap. In our tests on 80 compounds of Cu or Ag, HSE06 missed the measured gap by 0.35 eV on average, and was usually too narrow.", "Coordinates of k are in the reciprocal axes of the conventional cell.", "The remaining notes are on the crystal's structure and ground state.", "r²SCAN+rVV10 puts Cu's and Ag's filled d levels too high, so such a compound's gap is typically 0.6 to 1.1 eV too narrow, and can close.", "With spin–orbit coupling a gap in r²SCAN+rVV10 is usually too narrow, so it needn't be nearer the real one than the gap without."], "caution": "Some of these results are doubtful; see the notes after them.", "values": {"refractive_index_at_long_wavelengths": 2.75, "electronic_permittivity": 7.55, "refractive_index_at_589_nm": 3.16, "refractive_index_at_589_nm_by_polarisation": {"along a": 3.14, "along b": 3.23, "along c": 3.11}, "birefringence_at_long_wavelengths": 0.035, "birefringence_at_589_nm": 0.128, "abbe_number": null, "onset_of_direct_absorption_at_1_per_μm_eV": 2.06, "onset_above_band_gap_eV": 0.64, "onset_of_direct_absorption_at_10_per_μm_eV": 2.93, "direct_absorption_at_589_nm_per_μm": 1.5, "efficiency_of_an_ideal_solar_cell_0.5_μm_thick_by_direct_absorption_percent": 14.3}, "structure": {"cell": {"a": 4.448, "b": 14.692, "c": 11.268}, "sites": [["Ba", "4c", 0, 0.272, 0.25], ["La", "4a", 0, 0, 0], ["Cu", "4c", 0, 0.5324, 0.25], ["Te", "8f", 0, 0.3542, 0.5698], ["Se", "4c", 0, 0.9379, 0.25]], "relaxed_in": "r²SCAN+rVV10", "starting_structure": "a calculated one from the Open Quantum Materials Database"}, "ground_state": {"method": "r²SCAN+rVV10", "program": "dft", "energy_above_hull_meV_per_atom": 7, "magnetic_order": "none"}, "notes_on_the_results": {"notes": ["Every transition is moved up by 0.42 eV, which makes the least direct gap 1.83 eV, as in HSE06. The band gap in HSE06 is 1.42 eV, and without phonons nothing is absorbed between the two.", "The transition across r²SCAN+rVV10's least direct gap, at a point near k = (0, 0.82, 0), is weak: its Kane energy 2|p|²/m is 0.01 eV, as a mean over polarisations (0.00 along a, 0.00 along b and 0.04 along c). The first transition at that point whose mean Kane energy is 1 eV or more lies 1.06 eV higher.", "Some polarisation reaches 1 per μm at 1.98 eV, and at 2.29 eV all of them do, a spread of 0.31 eV. By axis, it is first reached at 1.98 eV along a, 2.04 eV along b and 2.29 eV along c.", "Up to 9 eV, the mean ε₂, smoothed, has peaks of 11 at 3.5 eV and 9.6 at 5.6 eV.", "Light of 589 nm lies above the direct gap, so the index there is the real part of a complex one, which we haven't tested and which can change fast with the wavelength. The mean index rises by 0.2769 from 656 to 486 nm, for an Abbe number of 7.8, which doesn't count, since the crystal absorbs at or near those wavelengths.", "Sunlight (AM1.5G) offers 32.0 mA/cm² above the band gap of 1.42 eV, of which a film 500 nm thick on a mirror, with no reflection at its front, absorbs 14.1 by direct transitions. With only the radiative loss of a perfect absorber with that gap, a film's efficiency would be 14.3%. With so indirect a gap a real film also absorbs with a phonon's help, as silicon does, and could be far more efficient.", "Spin–orbit coupling, which is left out, narrows the least direct gap by 0.13 eV, and may move the onsets by as much."]}, "run_times": {"this_property": ["HSE06 single point with band energies (12 atoms, 48 k-points, bands at 2 k-points): 55 s on 16 vCPUs (AMD EPYC).", "r²SCAN+rVV10 single point with independent-particle optics, 2 runs (12 atoms, 81 k-points): 65 s (1 k-point for the optics, 54 empty bands) and 15 min (99 empty bands) on 4 vCPUs (AMD EPYC).", "Together these used 80 vCPU-minutes."]}}